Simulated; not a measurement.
{"formula": "YbFeB4", "space_group": "Pbam", "property": "Bader charges", "method": {"name": "r²SCAN, with Bader's analysis of the density", "program": "our DFT code", "known_error": "In our tests on over 100 crystals, our DFT code's and VASP's mean charges of an element differed by 0.01 e in the median, and by about 0.3 e at most, in perchlorates, where our DFT code's match a calculation with all the electrons."}, "notes": ["Sites are numbered by element in the order of the structure's list, and are given only where an element's atoms differ by 0.05 e or more.", "A Bader charge is not an oxidation state: in a salt it's usually smaller, and in an alloy it also counts how the atoms share the space.", "Our own script averages the atoms' charges, and gives any maximum of the density on a bond between two like atoms of a non-metal or metalloid to those atoms.", "Electrons between the atoms, as in an electride, count as an atom's unless the density has a maximum there.", "The values leave out spin–orbit coupling.", "The remaining notes are on the crystal's structure and ground state.", "r²SCAN binds trivalent Yb too weakly, by about 0.6 eV for each Yb atom beyond its usual error, and divalent YbCl₂ by 0.4, in our tests against measurement. It also puts Yb's filled 4f levels too high, which narrows the gap of a compound of divalent Yb or closes it.", "r²SCAN can give a metal moments that are too large, or that the real one lacks, and can choose the wrong order."], "caution": "The crystal's structure or ground state is in some doubt; see the notes after the results.", "values": {"mean_charges_e": {"Yb": 1.52, "Fe": 0.49, "B": -0.5}, "charges_of_unlike_sites_e": {"B1": -0.5, "B2": -0.54, "B3": -0.47, "B4": -0.5}, "mean_basin_volumes_Å3": {"Yb": 12.2, "Fe": 9.5, "B": 8.3}}, "structure": {"cell": {"a": 5.864, "b": 11.35, "c": 3.307}, "sites": [["Yb", "4g", 0.1273, 0.1503, 0], ["Fe", "4g", 0.1291, 0.4155, 0], ["B", "4h", 0.0251, 0.6913, 0.5], ["B", "4h", 0.1133, 0.5471, 0.5], ["B", "4h", 0.1376, 0.9679, 0.5], ["B", "4h", 0.2185, 0.816, 0.5]], "relaxed_in": "r²SCAN", "starting_structure": "a calculated one from the Materials Project"}, "ground_state": {"method": "r²SCAN", "program": "our DFT code", "energy_above_hull_meV_per_atom": 0, "magnetic_order": "antiferromagnetic"}, "notes_on_the_results": {"notes": ["The remaining notes are on the crystal's structure and ground state.", "One compound that might be among its lowest competing phases, Yb₂FeB₆ (structure by analogy, space group Pbam, with 36 atoms in its primitive cell), went uncalculated, so the energy above the hull may be too low.", "Spin–orbit coupling takes the ground state's density of states at the Fermi level from 0.33 to 0.55 per eV per atom. So large a change may come from a sharp peak, and is then unreliable."]}, "run_times": {"this_property": ["Our DFT code, r²SCAN single point with Bader charges (48 atoms, 216 k-points, spin-polarised): 3.0 min on 16 vCPUs (AMD EPYC)."]}}